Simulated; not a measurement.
{"formula": "C8H8N4S", "space_group": "P-1", "property": "Bader charges", "method": {"name": "r²SCAN+rVV10, with Bader's analysis of the density", "program": "our DFT code", "known_error": "In our tests on over 100 crystals, our DFT code's and VASP's mean charges of an element differed by 0.01 e in the median, and by about 0.3 e at most, in perchlorates, where our DFT code's match a calculation with all the electrons."}, "notes": ["Sites are numbered by element in the order of the structure's list, and are given only where an element's atoms differ by 0.05 e or more.", "A Bader charge is not an oxidation state: in a salt it's usually smaller, and in an alloy it also counts how the atoms share the space.", "Our own script averages the atoms' charges, and gives any maximum of the density on a bond between two like atoms of a non-metal or metalloid to those atoms.", "The remaining notes are on the crystal's structure and ground state.", "In a crystal of molecules, the gap in r²SCAN+rVV10 was typically 35 to 45% narrower than by G₀W₀ in our tests."], "values": {"mean_charges_e": {"C": 0.19, "H": 0.22, "N": -0.81, "S": -0.01}, "charges_of_unlike_sites_e": {"C1": 1.05, "C2": -0.03, "C3": 0.0, "C4": -0.04, "C5": 0.66, "C6": -0.03, "C7": -0.04, "C8": -0.05, "H1": 0.51, "H2": 0.06, "H3": 0.07, "H4": 0.09, "H5": 0.08, "H6": 0.4, "H7": 0.45, "H8": 0.06, "N1": -0.87, "N2": -0.92, "N3": -0.74, "N4": -0.69}, "mean_basin_volumes_Å3": {"C": 9.7, "H": 5.0, "N": 12.5, "S": 31.6}}, "structure": {"cell": {"a": 6.169, "b": 6.784, "c": 9.871, "alpha": 83.7, "beta": 84.53, "gamma": 76.97}, "sites": [["C", "2i", 0.0316, 0.2082, 0.0996], ["C", "2i", 0.0553, 0.6351, 0.2742], ["C", "2i", 0.0707, 0.2503, 0.952], ["C", "2i", 0.1022, 0.6747, 0.1345], ["C", "2i", 0.1336, 0.8228, 0.689], ["C", "2i", 0.1638, 0.3301, 0.6701], ["C", "2i", 0.2917, 0.2135, 0.8947], ["C", "2i", 0.3369, 0.2531, 0.7554], ["H", "2i", 0.1778, 0.0491, 0.3907], ["H", "2i", 0.1915, 0.5777, 0.3398], ["H", "2i", 0.2016, 0.3609, 0.5614], ["H", "2i", 0.272, 0.6492, 0.0905], ["H", "2i", 0.4278, 0.1555, 0.9597], ["H", "2i", 0.4448, 0.5577, 0.8359], ["H", "2i", 0.4803, 0.7912, 0.8278], ["H", "2i", 0.5083, 0.2226, 0.7127], ["N", "2i", 0.0895, 0.1208, 0.3092], ["N", "2i", 0.1704, 0.7646, 0.8246], ["N", "2i", 0.1927, 0.1368, 0.1817], ["N", "2i", 0.3814, 0.6956, 0.8722], ["S", "2i", 0.3327, 0.8203, 0.5619]], "relaxed_in": "r²SCAN+rVV10", "starting_structure": "a measured one from the Crystallography Open Database"}, "ground_state": {"method": "r²SCAN+rVV10", "program": "our DFT code", "energy_above_hull_meV_per_atom": 235, "magnetic_order": "none"}, "notes_on_the_results": {"notes": ["The remaining notes are on the crystal's structure and ground state.", "Its volume ends 6% smaller than in the measured structure from which it began. The calculation leaves out thermal and zero-point expansion."]}, "run_times": {"this_property": ["Our DFT code, r²SCAN+rVV10 single point with Bader charges (42 atoms, 108 k-points): 27 s on 16 vCPUs (AMD EPYC)."]}}